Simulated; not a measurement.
{"formula": "LaSc2Pd9", "space_group": "P4/mmm", "property": "plasma frequency and Fermi velocity", "method": {"name": "r²SCAN", "program": "The DFT code and BoltzTraP2 26.3.1", "known_error": "In our tests on 28 metals, its plasma frequencies missed the measured ones by 13% in the median and were mostly too high, most of all in the magnets Fe and FeSn, at 1.7 and 2.6 times the measured."}, "notes": ["BoltzTraP2 interpolated the bands from 1683 irreducible k-points. The sums over the Fermi surface are at 300 K, without spin–orbit coupling. The plasma frequency is Drude's, unscreened. All electrons are taken to have one mean free path λ, which isn't calculated. Correlations that make electrons heavier are left out."], "structure": {"cell": {"a": 4.068, "c": 12.06}, "sites": [["La", "1a", 0, 0, 0], ["Sc", "2g", 0, 0, 0.3412], ["Pd", "1c", 0.5, 0.5, 0], ["Pd", "2e", 0, 0.5, 0.5], ["Pd", "2h", 0.5, 0.5, 0.3391], ["Pd", "4i", 0, 0.5, 0.1808]], "relaxed_in": "r²SCAN", "starting_structure": "a calculated one from the Alexandria database"}, "values": {"plasma_frequency_eV": 3.87, "rms_fermi_velocity_1e5_m_per_s": 4.9, "resistivity_times_mean_free_path_1e-16_ohm_m2": 18.4, "lowest_plasma_frequency_eV": 3.29, "highest_plasma_frequency_eV": 4.13, "resistivity_times_mean_free_path_along_best_axis_1e-16_ohm_m2": 16.8, "resistivity_times_mean_free_path_along_worst_axis_1e-16_ohm_m2": 22.9}, "ground_state": {"method": "r²SCAN", "program": "dft", "energy_above_hull_meV_per_atom": 11, "magnetic_order": "none"}, "notes_on_the_results": {"notes": ["The plasma frequency is 4.13 eV in the ab plane and 3.29 along c, with a root mean square of 3.87. On their own k-mesh, these sums have 0.40 states per eV and atom at the Fermi level.", "The resistivity times λ is 16.8 × 10⁻¹⁶ Ω m² in the ab plane and 22.9 along c, with a harmonic mean of 18.4."]}, "run_times": {"this_property": ["r²SCAN single point with band energies (12 atoms, 256 k-points, bands at 50 k-points): 36 s on 4 vCPUs (AMD EPYC).", "r²SCAN single point with band energies, 10 runs (12 atoms, 256 k-points): from 13 s (bands at 112 k-points) to 33 s (bands at 320 k-points) on 16 vCPUs (AMD EPYC), summing to 3.9 min.", "BoltzTraP2, band interpolation and Boltzmann transport, 5 runs (12 atoms, 8 bands): from 6 s (50 irreducible k-points) to 25 s (1,683 irreducible k-points) on 4 vCPUs (Intel Xeon), summing to 58 s.", "Together these used 68 vCPU-minutes."]}}